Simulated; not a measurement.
{"formula": "Y3Ni2Pd", "space_group": "P4/mmm", "property": "relaxed structure and formation energy", "method": {"name": "r²SCAN", "program": "dft", "known_error": "On alloys and other crystals with few anions or none in our tests, it missed measured formation enthalpies by 0.05 eV per atom and volumes by 1.5% on average. Its competing phases and elements may have used any of our builds. Put on one zero, their energies agreed within 0.13 meV per atom in nine of ten, but about one magnetic run in fifty ended in another state."}, "notes": ["A learned potential took the relaxation's first steps, and DFT finished it. No distortion of lower symmetry was looked for, except any that an order of spins or orbitals brings, so the crystal may be unstable against one.", "The hull is built from a list of measured and predicted phases of these elements, in the same method. Most of those were relaxed by a learned potential and then loosely by DFT, which in a few left the potential's cell as it was.", "In our tests the cohesive energies of 22 transition metals missed by 0.4 eV per atom on average, and a compound carries its elements' errors in proportion.", "The states at the Fermi level are averaged over about 0.1 eV.", "A label such as Y1 counts that element's sites, in the structure's order.", "The formation energy is relative to hcp Y (ferromagnetic in r²SCAN, unlike the real metal; the moments lower that metal by about 40 meV per Y atom), ferromagnetic fcc Ni and fcc Pd (ferromagnetic in r²SCAN, unlike the real metal; the moments lower that metal by about 10 meV per Pd atom).", "Our list of phases has no other structure of this formula, so none was compared."], "values": {"formation_energy_eV_per_atom": -0.502, "energy_above_hull_meV_per_atom": 55, "cohesive_energy_eV_per_atom": 4.8, "band_gap_eV": 0.0, "states_at_fermi_level_per_eV_per_atom": 0.64, "unenhanced_sommerfeld_coefficient_mJ_per_K2_per_mol_of_atoms": 1.51, "density_g_per_cm3": 6.83, "volume_Å3_per_atom": 19.89, "magnetic_order": "none", "dimensions_of_bonding": 3, "is_polar": false, "nearest_neighbours_Å": {"Y–Ni": 2.92, "Y–Pd": 3.01}, "neighbours": {"Y1": "8 Ni at 2.94 Å and 6 Y (2 at 3.34 and 4 at 3.41 Å)", "Y2": "4 Ni at 2.92 Å, 4 Pd at 3.01 Å and 6 Y (1 at 3.34, 4 at 3.41 and 1 at 3.61 Å)", "Ni": "8 Y (4 at 2.92 and 4 at 2.94 Å), 5 Ni (1 at 3.37 and 4 at 3.41 Å) and 1 Pd at 3.45 Å", "Pd": "8 Y at 3.01 Å, 4 Pd at 3.41 Å and 2 Ni at 3.45 Å"}, "lowest_mixture_of_other_formulas": [{"formula": "YNi", "space_group": "Pnma", "share_of_atoms": 0.667, "formation_energy_eV_per_atom": -0.374, "structure_is_from": "the Materials Project"}, {"formula": "YPd", "space_group": "Cmcm", "share_of_atoms": 0.333, "formation_energy_eV_per_atom": -0.921, "structure_is_from": "the Materials Project"}], "energy_above_that_mixture_meV_per_atom": 55}, "structure": {"cell": {"a": 3.407, "c": 10.282}, "sites": [["Y", "1a", 0, 0, 0], ["Y", "2g", 0, 0, 0.3246], ["Ni", "2h", 0.5, 0.5, 0.1641], ["Pd", "1d", 0.5, 0.5, 0.5]], "relaxed_in": "r²SCAN", "before_relaxation": {"source": "a calculated one from the Alexandria database", "space_group": "P4/mmm", "cell": {"a": 3.431, "c": 10.339}, "sites": [["Y", "1a", 0, 0, 0], ["Y", "2g", 0, 0, 0.3243], ["Ni", "2h", 0.5, 0.5, 0.1642], ["Pd", "1d", 0.5, 0.5, 0.5]]}}, "notes_on_the_results": {"notes": ["No lower state came from starting with parallel or opposed spins."]}, "run_times": {"relaxation_and_ground_state": ["The learned potential PET-OMat, first guess at the structure, which DFT may not use (6 atoms): 10 s on 4 vCPUs (AMD EPYC).", "r²SCAN single point, 11 runs: from 11 s (6 atoms, 256 k-points, light settings) to 43 s (12 atoms, 128 k-points, spin-polarised, light settings) on 4 vCPUs (Intel Xeon), summing to 5.0 min.", "r²SCAN relaxation (6 atoms, 324 k-points, 4 steps): 20 s on 4 vCPUs (Intel Xeon).", "r²SCAN relaxation (6 atoms, 726 k-points, 4 steps): 11 s on 16 vCPUs (Intel Xeon).", "r²SCAN single point with band energies (6 atoms, 384 k-points, bands at 196 k-points): 27 s on 4 vCPUs (Intel Xeon).", "Together these used 27 vCPU-minutes."]}}